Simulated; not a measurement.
{"series": "Conductors on both sides of 7 atomic planes of Ru(0001)", "what_changes": "the conductor, and with it the match of the lattices", "about": "These values are gathered from the members' own records, and the series may have further members that aren't given here. A pair of members is compared in the methods that have both. The methods disagree on it if two put it in opposite orders, each by more than any stated margin, and it's otherwise too close to tell if one is within that margin. Signs are counted likewise. A percentage is null where the mean size is within the margin. Agreement between methods doesn't show that they're right.", "quantities": [{"quantity": "the specific resistance at 300 K, in fΩ m²", "methods_and_checks": ["Landauer transmission at zero bias between perfect leads, by plane-wave DFT, with every method on one structure. The value is 1/G − (1/G₁ + 1/G₂)/2, where G₁ and G₂ are the ballistic conductances of the two leads alone. This method missed its lab check. On sharp joins of 27 pairs of elemental metals, the main method differed from the resistances measured in cold, mostly sputtered multilayers by a factor of 1.8 on average, with 16 too high, and several off by over threefold. A magnet counted by a quarter of the sum of its two spins' resistances. Without the 4 pairs that mix most in those samples the mean factor was 1.6. Where two pairs' measurements differ by over 75%, it ordered them rightly 83% of the time. Through a layer of h-BN it was many orders of magnitude under the one measurement, whose transferred sheet may not have been in clean contact. We found no usable measurement for a conducting liner, a residue or a compound's join."], "members": [{"member": "Cu(111)", "note": "13:12:13 cells of Cu:Ru:Cu, with their closest rows 16° apart and strains of up to 1.8%.", "r²SCAN": 1.84, "PBEsol": 1.86, "LAK": 1.79}, {"member": "Ir(111)", "note": "4:4:4 cells of Ir:Ru:Ir, with their closest rows 0° apart and strains of up to 0.4%. Other forms, in r²SCAN: 0.468 (0.03 J/m² higher).", "r²SCAN": 0.483, "PBEsol": 0.47, "LAK": 0.496, "PBEsol+SOC": 0.494}, {"member": "Mo(110)", "note": "14:15:14 cells of Mo:Ru:Mo, with their closest rows 11° apart and strains of up to 1.8%.", "r²SCAN": 1.48, "PBEsol": 1.44, "LAK": 1.54}, {"member": "Rh(111)", "note": "4:4:4 cells of Rh:Ru:Rh, with their closest rows 0° apart and strains of up to 0.4%. Other forms, in r²SCAN: 0.509 (0.01 J/m² higher).", "r²SCAN": 0.523, "PBEsol": 0.507, "LAK": 0.527}], "agreement": {"margin": 0.02, "all methods": {"on_each_member's_sign": {"agree": 4, "disagree": 0}, "on_each_pair's_order": {"agree": 6, "disagree": 0}}, "PBEsol against r²SCAN": {"on_each_member's_sign": {"agree": 4, "disagree": 0}, "on_each_pair's_order": {"agree": 6, "disagree": 0}, "mean_difference": -0.0123, "mean_absolute_difference_as_percent_of_the_mean_size": 2.1, "mean_absolute_difference_in_changes_between_members_as_percent_of_their_mean_size": 3.6}, "LAK against r²SCAN": {"on_each_member's_sign": {"agree": 4, "disagree": 0}, "on_each_pair's_order": {"agree": 6, "disagree": 0}, "mean_difference": 0.00675, "mean_absolute_difference_as_percent_of_the_mean_size": 2.9, "mean_absolute_difference_in_changes_between_members_as_percent_of_their_mean_size": 6.7}}}, {"quantity": "the work of adhesion (the least, where several interfaces were parted), in J/m²", "methods_and_checks": ["Plane-wave DFT, at 0 K, with the other methods as single points. Works of adhesion missed our lab check, on 12 similar pairs, nearly all with Cu. Clean cells at 0 K differed from the measurements, most of which were made hot, by 99% of their size on average (10 too high)."], "members": [{"member": "Cu(111)", "note": "13:12:13 cells of Cu:Ru:Cu, with their closest rows 16° apart and strains of up to 1.8%.", "r²SCAN": 3.33, "PBEsol": 3.57, "RPBE": 2.58}, {"member": "Ir(111)", "note": "4:4:4 cells of Ir:Ru:Ir, with their closest rows 0° apart and strains of up to 0.4%.", "r²SCAN": 5.5, "PBEsol": 5.87, "RPBE": 4.63}, {"member": "Mo(110)", "note": "14:15:14 cells of Mo:Ru:Mo, with their closest rows 11° apart and strains of up to 1.8%.", "r²SCAN": 4.96, "PBEsol": 5.24, "RPBE": 4.23}, {"member": "Rh(111)", "note": "4:4:4 cells of Rh:Ru:Rh, with their closest rows 0° apart and strains of up to 0.4%.", "r²SCAN": 5.09, "PBEsol": 5.49, "RPBE": 4.25}], "agreement": {"margin": 0.05, "all methods": {"on_each_member's_sign": {"agree": 4, "disagree": 0}, "on_each_pair's_order": {"agree": 5, "disagree": 0, "too_close_to_tell": 1}}, "PBEsol against r²SCAN": {"on_each_member's_sign": {"agree": 4, "disagree": 0}, "on_each_pair's_order": {"agree": 6, "disagree": 0}, "mean_difference": 0.323, "mean_absolute_difference_as_percent_of_the_mean_size": 6.8, "mean_absolute_difference_in_changes_between_members_as_percent_of_their_mean_size": 8.6}, "RPBE against r²SCAN": {"on_each_member's_sign": {"agree": 4, "disagree": 0}, "on_each_pair's_order": {"agree": 5, "disagree": 0, "too_close_to_tell": 1}, "mean_difference": -0.797, "mean_absolute_difference_as_percent_of_the_mean_size": 16.9, "mean_absolute_difference_in_changes_between_members_as_percent_of_their_mean_size": 7.7}}}]}